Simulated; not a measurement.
{"formula": "NiPdZn2", "space_group": "P4/mmm", "property": "optical response and colour of a metal", "method": {"name": "r²SCAN", "program": "dft", "known_error": "In our tests on 21 metals, its reflectance near 633 nm missed the measured one by 4 percentage points in the median, but by 19 to 28 in copper, TiN and AuAl₂, and in an earlier test by 38 in VN."}, "notes": ["The spectrum is that of independent particles, without local fields or spin–orbit coupling. The free electrons' damping isn't calculated, but taken as 0.1 eV. The transitions between bands are smeared by 0.1 eV, and their lifetimes, which would smooth peaks and dips, are left out.", "A reflectance is a flat surface's at normal incidence, and the colour is that of its mirror reflection in daylight. They and ε are means over polarisations. The film is free-standing and has that mean ε, and the sunlight is AM1.5G. The sphere is far smaller than the wavelength, and a value for a range is a mean over photon energy.", "The lowest plasmon is taken as the first energy at which ε₁ rises through zero with an ε₂ under 2, or under 5 if that zero is sharp. The strongest peak of energy loss can lie far higher. Over 8 eV ε₁ often grazes zero, so the plasmon can be many eV wide, and another zero could have counted. Its energy hasn't been tested against measurement."], "structure": {"cell": {"a": 3.927, "c": 3.329}, "sites": [["Ni", "1a", 0, 0, 0], ["Pd", "1c", 0.5, 0.5, 0], ["Zn", "2e", 0, 0.5, 0.5]], "relaxed_in": "r²SCAN", "starting_structure": "a calculated one from the Alexandria database"}, "values": {"unscreened_plasma_energy_of_free_electrons_eV": 6.65, "least_unscreened_plasma_energy_over_polarisations_eV": 5.63, "polarisation_of_plasmon_and_onset": "along c", "lowest_plasmon_eV": 11.5, "interband_onset_eV": null, "reflectance_percent": {"450 nm": 53, "550 nm": 58, "633 nm": 61, "650 nm": 61}, "permittivity_at_633_nm": {"ε1": -7.1, "ε2": 15}, "interband_ε2": {"0.5 eV": 15, "0.75 eV": 14, "1 eV": 18, "1.25 eV": 20, "1.5 eV": 19, "2 eV": 14, "3 eV": 9.5, "5 eV": 8.8}, "plasmonic_quality_−ε1/ε2_at_633_nm": 0.46, "colour_CIELAB": {"L*": 81, "a*": 0, "b*": 4, "C*": 4}, "sunlight_absorbed_by_an_opaque_piece_percent": 35, "daylight_through_a_10_nm_film_percent": 30, "width_of_hyperbolic_range_eV": 0.0, "absorption_of_a_small_sphere_in_water_um2_per_um3": {"400 to 700 nm": 21, "700 to 1350 nm": 5.3}, "mean_interband_ε2_from_800_to_2500_nm": 17}, "ground_state": {"method": "r²SCAN", "program": "dft", "energy_above_hull_meV_per_atom": 37, "magnetic_order": "none"}, "notes_on_the_results": {"notes": ["The free electrons' plasma energy is 6.65 eV (5.6 across c and 8.3 along c). The plasmon is given for light polarised along c, where the crystal conducts best. That polarisation's ε₁ first rises through zero at 3.77 eV, but with an ε₂ of 6.0 that is too damped to count as a plasmon. The lowest zero that is sharp, or has little loss, is the plasmon at 11.50 eV.", "Up to 8 eV, the mean ε₂ of the transitions between bands has local peaks of 20 at 1.3 eV and 9.0 at 5.0 eV. For light polarised along c, the ε₂ of the transitions between bands is already over 1 at 0.3 eV, the lowest energy that is looked at, so no onset is given. A clear window, in which it stays under 1 just above the plasmon, is looked for only where the plasmon lies under 5 eV.", "At 633 nm, by axis, ε is −4.2 + 16i across c and −13 + 15i along c. Depending on the polarisation, it reflects 56% across c and 70% along c, a contrast of 14 points.", "Between 0.5 and 5 eV, a small sphere of it in water absorbs with its most prominent peak at 4.38 eV, where its cross-section for each volume is 57 μm² per μm³ and ε is 0.18 + 5.6i for the polarisation that absorbs most. The sphere's plasmon needs ε₁ near −3.5 and a small ε₂.", "From 4.34 eV to 5.09 eV, ε₁ is negative for one polarisation and positive for another, and that is the widest of several such stretches. But to count as hyperbolic it has to be larger in size than ε₂ in both, and no such range is 0.05 eV wide. Within that stretch it comes nearest at 5.02 eV, where ε is 1.8 + 9.9i across c and −1.2 + 6.9i along c."]}, "run_times": {"this_property": ["r²SCAN single point with independent-particle optics (4 atoms, 1,134 k-points, 567-point k-mesh for the optics, 59 bands, k·p interpolation between the k-points): 71 s on 4 vCPUs (Intel Xeon)."]}}